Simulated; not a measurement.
{"formula": "Y3Zn4Ga4", "space_group": "Immm", "property": "optical response and colour of a metal", "method": {"name": "r²SCAN", "program": "dft", "known_error": "In our tests on 21 metals, its reflectance near 633 nm missed the measured one by 4 percentage points in the median, but by 19 to 28 in copper, TiN and AuAl₂, and in an earlier test by 38 in VN."}, "notes": ["The spectrum is that of independent particles, without local fields or spin–orbit coupling. The free electrons' damping isn't calculated, but taken as 0.1 eV. The transitions between bands are smeared by 0.1 eV, and their lifetimes, which would smooth peaks and dips, are left out.", "A reflectance is a flat surface's at normal incidence, and the colour is that of its mirror reflection in daylight. They and ε are means over polarisations. The film is free-standing and has that mean ε, and the sunlight is AM1.5G. The sphere is far smaller than the wavelength, and a value for a range is a mean over photon energy. The dip is the lowest clear local minimum from 390 to 750 nm, and its place is only rough.", "The lowest plasmon is taken as the first energy at which ε₁ rises through zero with an ε₂ under 2, or under 5 if that zero is sharp. The strongest peak of energy loss can lie far higher. Over 8 eV ε₁ often grazes zero, so the plasmon can be many eV wide, and another zero could have counted. Its energy hasn't been tested against measurement."], "structure": {"cell": {"a": 3.96, "b": 4.217, "c": 25.457}, "sites": [["Y", "2a", 0, 0, 0], ["Y", "4j", 0.5, 0, 0.3521], ["Zn", "4i", 0, 0, 0.252], ["Zn", "4j", 0.5, 0, 0.0955], ["Ga", "4i", 0, 0, 0.4511], ["Ga", "4j", 0.5, 0, 0.1905]], "relaxed_in": "r²SCAN", "starting_structure": "a calculated one from the Alexandria database"}, "values": {"unscreened_plasma_energy_of_free_electrons_eV": 4.19, "least_unscreened_plasma_energy_over_polarisations_eV": 2.85, "polarisation_of_plasmon_and_onset": "along a", "lowest_plasmon_eV": 13.92, "interband_onset_eV": null, "reflectance_percent": {"450 nm": 42, "550 nm": 40, "633 nm": 48, "650 nm": 50}, "permittivity_at_633_nm": {"ε1": -1.5, "ε2": 12}, "dip_in_reflectance": {"wavelength_nm": 520, "reflectance_percent": 39}, "interband_ε2": {"0.5 eV": 70, "0.75 eV": 43, "1 eV": 29, "1.25 eV": 21, "1.5 eV": 18, "2 eV": 12, "3 eV": 14, "5 eV": 9.3}, "plasmonic_quality_−ε1/ε2_at_633_nm": 0.12, "colour_CIELAB": {"L*": 71, "a*": 7, "b*": 0, "C*": 7}, "sunlight_absorbed_by_an_opaque_piece_percent": 44, "daylight_through_a_10_nm_film_percent": 38, "width_of_hyperbolic_range_eV": 0.0, "absorption_of_a_small_sphere_in_water_um2_per_um3": {"400 to 700 nm": 17, "700 to 1350 nm": 6.8}, "mean_interband_ε2_from_800_to_2500_nm": 33}, "ground_state": {"method": "r²SCAN", "program": "dft", "energy_above_hull_meV_per_atom": 35, "magnetic_order": "none"}, "notes_on_the_results": {"notes": ["The free electrons' plasma energy is 4.19 eV (5.2 along a, 4.2 along b and 2.8 along c). The plasmon is given for light polarised along a, where the crystal conducts best. That polarisation's ε₁ first rises through zero at 2.19 eV, but with an ε₂ of 11 that is too damped to count as a plasmon. The lowest zero that is sharp, or has little loss, is the plasmon at 13.92 eV.", "Up to 8 eV, the mean ε₂ of the transitions between bands has a local peak of 16 at 3.6 eV. For light polarised along a, the ε₂ of the transitions between bands is already over 1 at 0.3 eV, the lowest energy that is looked at, so no onset is given. A clear window, in which it stays under 1 just above the plasmon, is looked for only where the plasmon lies under 5 eV.", "At 633 nm, depending on the polarisation, it reflects 47% along a, 53% along b and 46% along c, a contrast of 7 points.", "Between 0.5 and 5 eV, a small sphere of it in water absorbs with its most prominent peak at 2.16 eV, where its cross-section for each volume is 19 μm² per μm³ and ε is 1.7 + 8.9i for the polarisation that absorbs most. By 5 eV that cross-section has risen further, to 55. The sphere's plasmon needs ε₁ near −3.5 and a small ε₂.", "From 3.42 eV to 3.72 eV, ε₁ is negative for one polarisation and positive for another, and that is the widest of several such stretches. But to count as hyperbolic it has to be larger in size than ε₂ in both, and no such range is 0.05 eV wide. Within that stretch it comes nearest at 3.64 eV, where ε is −1.7 + 13i along a, 2.9 + 20i along b and −0.37 + 16i along c.", "The remaining notes are on the crystal's structure and ground state.", "The crystal lies 35 meV per atom above another structure of this formula, one built by analogy with a form of Dy₃Zn₄Ga₄, in space group Immm too but with its atoms arranged differently."]}, "run_times": {"this_property": ["r²SCAN single point with independent-particle optics (11 atoms, 288 k-points, 146 bands, k·p interpolation between the k-points): 2.2 min on 4 vCPUs (AMD EPYC)."]}}